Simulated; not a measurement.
{"formula": "Sc3AgN", "space_group": "I4/mcm", "property": "Bader charges", "method": {"name": "r²SCAN, with Bader's analysis of the density", "program": "our DFT code", "known_error": "In our tests on over 100 crystals, our DFT code's and VASP's mean charges of an element differed by 0.01 e in the median, and by about 0.3 e at most, in perchlorates, where our DFT code's match a calculation with all the electrons."}, "notes": ["A Bader charge is not an oxidation state: in a salt it's usually smaller, and in an alloy it also counts how the atoms share the space.", "Our own script averages the atoms' charges, and gives any maximum of the density on a bond between two like atoms of a non-metal or metalloid to those atoms.", "Electrons between the atoms, as in an electride, count as an atom's unless the density has a maximum there."], "structure": {"cell": {"a": 6.201, "c": 8.92}, "sites": [["Sc", "4a", 0, 0, 0.25], ["Sc", "8h", 0.2033, 0.7033, 0], ["Ag", "4b", 0, 0.5, 0.25], ["N", "4c", 0, 0, 0]], "relaxed_in": "r²SCAN", "starting_structure": "a calculated one from the Open Quantum Materials Database"}, "values": {"mean_charges_e": {"Sc": 1.53, "Ag": -2.56, "N": -2.04}, "mean_basin_volumes_Å3": {"Sc": 11.8, "Ag": 35.7, "N": 14.8}}, "ground_state": {"method": "r²SCAN", "program": "our DFT code", "energy_above_hull_meV_per_atom": 0, "magnetic_order": "none"}, "notes_on_the_results": {"notes": ["The remaining notes are on the crystal's structure and ground state.", "The crystal's relaxation began in space group C2/c with 10 atoms in the primitive cell, and ended within 0.03 Å of the higher symmetry of space group I4/mcm."]}, "run_times": {"this_property": ["Our DFT code, r²SCAN single point with Bader charges (10 atoms, 8×8×8 k-mesh): 12 s on 16 vCPUs (AMD EPYC)."]}}